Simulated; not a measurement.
{"formula": "CuMg14AlO16", "space_group": "P4/mmm", "property": "lattice thermal conductivity", "of": {"temperature_K": 600}, "method": {"name": "the phonons' Boltzmann equation with three-phonon, four-phonon and isotope scattering, and wave-like tunnelling between branches, on forces from r²SCAN", "program": "The DFT code, phono3py 4.13 and FourPhonon 1.3, with our own scripts for the force constants", "known_error": "In our test of r²SCAN near 300 K on 7 crystals with such strongly damped phonons, it was typically a factor of 1.4 from the measured value, and mostly too low."}, "notes": ["The crystal is taken as perfectly ordered, and any mixing of its elements on one kind of site, as in a solid solution, would usually lower the conductivity, and greatly if their masses differ widely.", "The conductivity is a mean over directions, for the perfect lattice as it is at 0 K, whether or not that survives to this temperature.", "The force constants were fitted to the forces in 46 randomly displaced supercells, with Born charges found by perturbation theory with r²SCAN.", "The strongest bonds set the cubic forces' share, which says little of a loosely held atom.", "The carriers' medians are weighted by the heat that each mode carries, and that of the free path needn't be the product of the other two. These medians follow whichever modes still carry the heat, so more scattering can raise them.", "Branches are counted from the lowest at each wavevector.", "The phonons' mesh has 225 wavevectors, and a listed mode's share of the heat is that of all its equivalent wavevectors together. The modes nearest Γ also stand for the longer waves that the mesh misses, so their shares, and those of the lowest frequencies, depend on the mesh. The four-phonon rates are sampled at random, so the lifetime and share of a mode that is scattered mostly that way can be far off.", "Tunnelling between branches is in the conductivity, and is left out of the shares of the heat and of the medians.", "This cell is nearly made up of copies of a smaller one, whose branches it folds together, so tunnelling's share isn't settled. In our test, on structures that a learned potential relaxed and with its forces, practically pure MgO, Si and AlN in cells of 16 to 64 atoms got 11 to 25% less conductivity than in their own cells, and up to 22% of it counted as tunnelling, against under 1%.", "Wavevectors q are in the reciprocal axes of the conventional cell.", "The remaining notes are on the crystal's structure and ground state.", "r²SCAN binds monovalent Cu in oxides too weakly against divalent Cu and the metal, by about 0.1 eV for each Cu atom in our test against measurement. So it makes Cu₂O unstable against CuO and Cu, though the real one is stable.", "r²SCAN puts Cu's and Ag's filled d levels too high, so such a compound's gap is typically 0.8 to 1.5 eV too narrow, and can close."], "caution": "Some of these results are doubtful; see the notes after them.", "values": {"conductivity_W_per_m_K": 6.0, "conductivity_by_axis_W_per_m_K": null, "isotopically_pure_conductivity_W_per_m_K": 6.1, "conductivity_in_100_nm_grains_W_per_m_K": 4.6, "frequency_below_which_heat_is_carried_in_100_nm_grains_cm-1": {"50%": 192, "90%": 455}, "percent_of_heat_by_the_lowest_three_branches_in_100_nm_grains": 34, "lattice_thermal_diffusivity_mm2_per_s": 1.5, "isochoric_heat_capacity_MJ_per_m3_K": 4.11, "heat_carriers": {"median_free_path_nm": 12, "median_speed_km_per_s": 5.2, "median_lifetime_ps": 3.4, "percent_of_heat_capacity_that_carries_half_the_heat": 0.23}, "frequency_below_which_heat_is_carried_cm-1": {"50%": 73, "90%": 380}, "percent_of_heat_by_frequency_cm-1": {"0 to 50": 24, "50 to 100": 30, "100 to 150": 5, "150 to 200": 10, "200 to 250": 10, "250 to 300": 5, "300 to 350": 4, "350 to 400": 4, "400 to 450": 2, "450 to 500": 3, "over 500": 4}, "percent_of_heat_by_branch": {"1": 21, "2": 30, "3": 5, "4": 1, "5": 2, "6": 2, "7 to 96": 40}, "modes_that_carry_the_most_heat": [{"branch": 1, "at": "q = (1/5, 0, 0)", "equivalent_wavevectors": 4, "frequency_cm-1": 46, "speed_km_per_s": 5.7, "lifetime_ps": 42, "percent_of_heat": 13.6}, {"branch": 2, "at": "q = (1/5, 0, 0)", "equivalent_wavevectors": 4, "frequency_cm-1": 48, "speed_km_per_s": 5.8, "lifetime_ps": 32, "percent_of_heat": 10.8}, {"branch": 2, "at": "q = (1/5, 0, 1/9)", "equivalent_wavevectors": 8, "frequency_cm-1": 70, "speed_km_per_s": 5.2, "lifetime_ps": 16, "percent_of_heat": 8.4}, {"branch": 2, "at": "q = (0, 0, 1/9)", "equivalent_wavevectors": 2, "frequency_cm-1": 54, "speed_km_per_s": 5.7, "lifetime_ps": 25, "percent_of_heat": 4.8}, {"branch": 1, "at": "q = (0, 0, 1/9)", "equivalent_wavevectors": 2, "frequency_cm-1": 54, "speed_km_per_s": 5.7, "lifetime_ps": 25, "percent_of_heat": 4.8}, {"branch": 2, "at": "q = (1/5, 1/5, 0)", "equivalent_wavevectors": 4, "frequency_cm-1": 66, "speed_km_per_s": 5.4, "lifetime_ps": 13, "percent_of_heat": 3.4}, {"branch": 3, "at": "q = (1/5, 0, 0)", "equivalent_wavevectors": 4, "frequency_cm-1": 67, "speed_km_per_s": 8.1, "lifetime_ps": 3.5, "percent_of_heat": 2.3}, {"branch": 10, "at": "q = (2/5, 1/5, 1/9)", "equivalent_wavevectors": 16, "frequency_cm-1": 192, "speed_km_per_s": 6.5, "lifetime_ps": 0.97, "percent_of_heat": 1.1}], "heat_capacity_weighted_anharmonic_linewidth_percent_of_frequency": 4.8, "cubic_forces_at_classical_thermal_displacements_percent_of_harmonic": 18, "four_phonon_percent_of_heat_carrying_phonons_scattering": 22, "tunnelling_percent_of_conductivity": null}, "structure": {"cell": {"a": 8.441, "c": 4.178}, "sites": [["Cu", "1a", 0, 0, 0], ["Mg", "2f", 0, 0.5, 0], ["Mg", "4j", 0.2447, 0.2447, 0], ["Mg", "4m", 0.2453, 0, 0.5], ["Mg", "4o", 0.2479, 0.5, 0.5], ["Al", "1c", 0.5, 0.5, 0], ["O", "1b", 0, 0, 0.5], ["O", "1d", 0.5, 0.5, 0.5], ["O", "2e", 0, 0.5, 0.5], ["O", "4k", 0.2509, 0.2509, 0.5], ["O", "4l", 0.269, 0, 0], ["O", "4n", 0.2717, 0.5, 0]], "relaxed_in": "r²SCAN", "starting_structure": "a calculated one from the Alexandria database"}, "ground_state": {"method": "r²SCAN", "program": "dft", "energy_above_hull_meV_per_atom": 71, "magnetic_order": "none"}, "notes_on_the_results": {"notes": ["The values by direction aren't settled, since the mesh of phonons is too coarse for them.", "The conductivity would be 26% higher without four-phonon scattering, and unchanged in the relaxation-time approximation.", "Our own correction for the longest sound waves, which phono3py's mesh samples poorly, gives 14% of the conductivity.", "The grains' walls are taken to scatter every phonon. The conductivity in grains includes 1.7 W/(m K) of tunnelling, which was calculated again with the walls' scattering added to the modes' widths.", "Tunnelling isn't calculated again for the mean values without four-phonon scattering and with one isotope of each element, but is held at 1.7 W/(m K).", "By the fitted force constants, the lowest optical mode at Γ is 105 cm⁻¹, moving the atoms mostly along c, with 69% of its kinetic energy on Cu and 16% on Al; and the lowest mode of the waves that double the cell, at X, is 92 cm⁻¹, moving the atoms mostly perpendicular to c, with 80% of its kinetic energy on Cu and 13% on Mg. A mode can be low because its atoms are heavy, so these shares needn't show which atom is held most loosely.", "At 600 K its phonons are strongly damped. Heat then also shifts their frequencies, which is left out, and can change the value by a third or more.", "A separate calculation of its harmonic spectrum, by frozen waves, found no imaginary mode at its own wavevectors.", "The remaining notes are on the crystal's structure and ground state.", "Another structure of this formula, one from the Materials Project in space group Pmmm, lies 16 meV per atom below the crystal."]}, "run_times": {"this_property": ["Drawing of randomly displaced supercells: 3 s on 4 vCPUs (AMD EPYC).", "r²SCAN single point, 50 runs: from 10 s (128 atoms, 4 k-points) to 95 s (160 atoms, 18 k-points) on 16 vCPUs, summing to 24 min.", "r²SCAN DFPT permittivity and Born charges with their ground state (32 atoms, 72 k-points, further k-points of its own for the field's response): 52 s on 16 vCPUs (AMD EPYC).", "phono3py and FourPhonon, phonon Boltzmann transport with three-phonon scattering and randomly sampled four-phonon processes, after a fit of force constants to given forces (32 atoms, 225 three-phonon q-points): 4.4 min on 16 vCPUs (AMD EPYC).", "Together these used 7.8 vCPU-hours."]}}